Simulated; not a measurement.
{"formula": "CsPb(BF4)Cl2", "space_group": "P-4m2", "property": "relaxed structure and formation energy", "method": {"name": "r²SCAN", "program": "dft", "known_error": "On oxides and halides in our tests, it missed measured formation enthalpies by 0.07 eV per atom and volumes by 1% on average. Its competing phases and elements may have used any of our builds. Put on one zero, their energies agreed within 0.13 meV per atom in nine of ten, but about one magnetic run in fifty ended in another state."}, "notes": ["A learned potential took the relaxation's first steps, and DFT finished it. No distortion of lower symmetry was looked for, except any that an order of spins or orbitals brings, so the crystal may be unstable against one.", "The values with spin–orbit coupling rest on a further run, with no atom moved. All the others leave it out. In our tests on four compounds of Pb, formation energies lay 0.12 eV per atom below measured enthalpies on average without the coupling, and 0.03 below with it.", "The hull is built from a list of measured and predicted phases of these elements, in the same method. Most of those were relaxed by a learned potential and then loosely by DFT, which in a few left the potential's cell as it was.", "Without spin–orbit coupling, which lowers free atoms of Tl, Pb, Bi and Po, the cohesive energy is too high.", "Our list of phases has no other structure of this formula, so none was compared.", "Without spin–orbit coupling, the gap in r²SCAN of a halide of Tl or Pb is typically about 10% too narrow.", "With spin–orbit coupling a gap in r²SCAN is usually too narrow, so it needn't be nearer the real one than the gap without."], "values": {"formation_energy_eV_per_atom": -2.619, "energy_above_hull_meV_per_atom": 21, "cohesive_energy_eV_per_atom": 4.38, "band_gap_eV": 3.98, "gap_is_direct": false, "least_direct_gap_eV": 4.16, "density_g_per_cm3": 4.14, "volume_Å3_per_atom": 22.16, "magnetic_order": "none", "formation_energy_with_spin_orbit_eV_per_atom": -2.582, "band_gap_with_spin_orbit_eV": 2.84, "least_direct_gap_with_spin_orbit_eV": 3.01, "dimensions_of_bonding": 3, "is_polar": false, "nearest_neighbours_Å": {"B–F": 1.4, "Pb–F": 2.78, "Pb–Cl": 2.86, "Cs–F": 3.26}, "neighbours": {"Cs": "8 F at 3.26 Å and 4 Cl at 3.70 Å", "Pb": "4 F at 2.78 Å and 4 Cl at 2.86 Å", "B": "4 F at 1.40 Å", "Cl": "2 Pb at 2.86 Å (145° apart) and 2 Cs at 3.70 Å", "F": "1 B at 1.40 Å, 1 Pb at 2.78 Å (B–F–Pb 101°) and 2 Cs at 3.26 Å"}, "shortest_distances_of_other_pairs_Å": {"Cs–B": 3.86}, "lowest_mixture_of_other_formulas": [{"formula": "CsBF4", "space_group": "Pnma", "share_of_atoms": 0.667, "formation_energy_eV_per_atom": -3.261, "structure_is_from": "the Materials Project"}, {"formula": "PbCl2", "space_group": "Pnma", "share_of_atoms": 0.333, "formation_energy_eV_per_atom": -1.399, "structure_is_from": "the Materials Project"}], "energy_above_that_mixture_meV_per_atom": 21}, "structure": {"cell": {"a": 5.456, "c": 6.699}, "sites": [["Cs", "1a", 0, 0, 0], ["Pb", "1c", 0.5, 0.5, 0.5], ["B", "1b", 0.5, 0.5, 0], ["Cl", "2g", 0, 0.5, 0.3729], ["F", "4k", 0.2909, 0.5, 0.878]], "relaxed_in": "r²SCAN", "before_relaxation": {"source": "a calculated one from the Alexandria database", "space_group": "P-4m2", "cell": {"a": 5.508, "c": 6.898}, "sites": [["Cs", "1a", 0, 0, 0], ["Pb", "1c", 0.5, 0.5, 0.5], ["B", "1b", 0.5, 0.5, 0], ["Cl", "2g", 0, 0.5, 0.3795], ["F", "4k", 0.2906, 0.5, 0.8799]]}}, "notes_on_the_results": {"notes": ["Through its 4 Cl and 4 F, Pb shares edges with 2 B, and corners with 4 Pb. Through its 4 F, B shares edges with 2 Pb. That count leaves out Cs.", "The formation energy is relative to bcc Cs, fcc Pb, α-rhombohedral B, Cl₂ molecules and F₂ molecules.", "No moments survive from a start with parallel spins.", "The band gap is indirect, from M to a point near k = (0.3, 0.3, 0.5). The least direct gap lies at A. Here k is in the reciprocal axes of the conventional cell."]}, "run_times": {"relaxation_and_ground_state": ["The learned potential PET-MAD, first guess at the structure, which DFT may not use (9 atoms): 11 s on 4 vCPUs (AMD EPYC).", "r²SCAN single point, 3 runs (9 atoms): from 4 s (36 k-points) to 11 s (54 k-points, spin-polarised) on 4 vCPUs (Intel Xeon), summing to 25 s.", "r²SCAN relaxation (9 atoms, 54 k-points, 5 steps): 11 s on 4 vCPUs (Intel Xeon).", "r²SCAN single point with band energies, 3 runs (9 atoms, 54 k-points): from 7 s (bands at 7 k-points) to 14 s (bands at 13 k-points) on 4 vCPUs (Intel Xeon), summing to 33 s.", "r²SCAN+SOC single point with band energies (9 atoms, 36 k-points, bands at 12 k-points): 12 s on 4 vCPUs (Intel Xeon).", "r²SCAN+SOC single point with band energies (9 atoms, 36 k-points, with a search for the band edges over many further k-points): 12 s on 16 vCPUs (Intel Xeon).", "Together these used 9.3 vCPU-minutes."]}}